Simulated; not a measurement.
{"formula": "Pb2OsO5(OH)", "space_group": "Cm", "property": "relaxed structure and formation energy", "method": {"name": "r²SCAN", "program": "dft", "known_error": "On oxides and halides in our tests, it missed measured formation enthalpies by 0.07 eV per atom and volumes by 1% on average. Its competing phases and elements may have used any of our builds. Put on one zero, their energies agreed within 0.13 meV per atom in nine of ten, but about one magnetic run in fifty ended in another state."}, "notes": ["The values with spin–orbit coupling rest on a further run, with no atom moved and the spins started along c. All the others leave it out. In our tests on four compounds of Pb, formation energies lay 0.12 eV per atom below measured enthalpies on average without the coupling, and 0.03 below with it.", "The hull is built from a list of measured and predicted phases of these elements, in the same method. Most of those were relaxed by a learned potential and then loosely by DFT, which in a few left the potential's cell as it was.", "In our tests the cohesive energies of 22 transition metals missed by 0.4 eV per atom on average, and a compound carries its elements' errors in proportion.", "Without spin–orbit coupling, which lowers free atoms of Tl, Pb, Bi and Po, the cohesive energy is too high.", "A label such as O1 counts that element's sites, in the structure's order.", "The formation energy is relative to fcc Pb, hcp Os, O₂ molecules and H₂ molecules.", "Our list of phases has no other structure of this formula, so none was compared.", "Its gap is called direct or indirect in the zone of the magnetic cell, which is twice as large as the crystal's primitive cell and folds its bands.", "With spin–orbit coupling a gap in r²SCAN is usually too narrow, so it needn't be nearer the real one than the gap without.", "r²SCAN can choose the wrong magnetic order, or give one to a crystal that really has none."], "caution": "Some of these results are doubtful; see the notes after them.", "values": {"formation_energy_eV_per_atom": -1.156, "energy_above_hull_meV_per_atom": 0, "cohesive_energy_eV_per_atom": 4.47, "band_gap_eV": 0.35, "gap_is_direct": false, "least_direct_gap_eV": 0.52, "density_g_per_cm3": 8.48, "volume_Å3_per_atom": 13.74, "magnetic_order": "antiferromagnetic", "kind_of_order_is_decided_in_this_method": true, "net_moment_μB_per_formula_unit": 0.0, "formation_energy_with_spin_orbit_eV_per_atom": -1.093, "band_gap_with_spin_orbit_eV": 0.24, "dimensions_of_bonding": 3, "is_polar": true, "nearest_neighbours_Å": {"O–H": 0.98, "Os–O": 1.74, "Pb–O": 2.45}, "neighbours": {"Pb": "6 O at 2.45 to 2.80 Å [1 more O at 3.03 Å]", "Os": "6 O (5 at 1.74 to 1.91 and 1 at 2.18 Å) [OsO₆ octahedron, uneven bonds, angles 72 to 107°]", "O1": "1 H at 0.98 Å, 1 Os at 2.18 Å and 2 Pb at 2.47 Å", "O2, O4 and O5": "1 Os at 1.82 to 1.91 Å and 2 Pb at 2.45 to 2.57 Å", "O3": "1 Os at 1.74 Å and 2 Pb at 2.80 Å", "H": "1 O at 0.98 Å, facing 1 O at 1.91 Å (O–H···O 176°)"}, "shortest_distances_of_other_pairs_Å": {"Pb–Os": 3.27, "Pb–Pb": 3.75}, "lowest_mixture_of_other_formulas": [{"formula": "PbOsO4", "space_group": "P2_1/c", "share_of_atoms": 0.525, "formation_energy_eV_per_atom": -1.198, "structure_is_by_analogy": true}, {"formula": "Pb3O4", "space_group": "P4_2/mbc", "share_of_atoms": 0.263, "formation_energy_eV_per_atom": -1.166, "structure_is_from": "the Materials Project"}, {"formula": "H2O", "space_group": "Cmc2_1", "share_of_atoms": 0.15, "formation_energy_eV_per_atom": -1.045, "structure_is_from": "the Materials Project"}, {"formula": "OsO4", "space_group": "C2/c", "share_of_atoms": 0.062, "formation_energy_eV_per_atom": -1.023, "structure_is_from": "the Materials Project"}], "energy_above_that_mixture_meV_per_atom": -1}, "structure": {"cell": {"a": 7.567, "b": 9.191, "c": 5.213, "beta": 130.7}, "sites": [["Pb", "4b", 0, 0.2042, 0], ["Os", "2a", 0.4647, 0, 0.3871], ["O", "2a", 0.1391, 0, 0.8646], ["O", "2a", 0.2169, 0, 0.3913], ["O", "2a", 0.5686, 0, 0.1719], ["O", "2a", 0.7337, 0, 0.8253], ["O", "4b", 0.4473, 0.2067, 0.3936], ["H", "2a", 0.1585, 0, 0.6968]], "relaxed_in": "r²SCAN", "before_relaxation": {"source": "a calculated one from the Alexandria database", "space_group": "Cm", "cell": {"a": 7.673, "b": 9.36, "c": 5.312, "beta": 130.42}, "sites": [["Pb", "4b", 0, 0.201, 0], ["Os", "2a", 0.458, 0, 0.3659], ["O", "2a", 0.1363, 0, 0.8547], ["O", "2a", 0.2097, 0, 0.3745], ["O", "2a", 0.5603, 0, 0.1484], ["O", "2a", 0.7256, 0, 0.7977], ["O", "4b", 0.4392, 0.2053, 0.3719], ["H", "2a", 0.1586, 0, 0.691]]}}, "notes_on_the_results": {"notes": ["DFT reaches this structure both by itself and after a learned potential has taken the relaxation's first steps. No distortion of lower symmetry was looked for, except any that an order of spins or orbitals brings, so the crystal may be unstable against one.", "Through its 6 O, Pb shares faces with 1 Pb and 1 Os, an edge with 1 Os, and corners with 3 Pb (Pb–O–Pb 100 to 152°) and 1 Os. Through its 6 O, Os shares faces with 2 Pb, edges with 2 Pb, and corners with 2 Pb.", "Spin–orbit coupling changes the gap by at most a third, and on average narrows the direct gaps by under a third of the least one, so the bands are taken not to be inverted by it.", "In r²SCAN, a gap as narrow as this crystal's is often half the real one, or less."]}, "run_times": {"relaxation_and_ground_state": ["The learned potential PET-MAD, first guess at the structure, which DFT may not use (10 atoms): 13 s on 4 vCPUs (AMD EPYC).", "r²SCAN single point, 3 runs (10 atoms): from 9 s (75 k-points, spin-polarised) to 20 s (224 k-points, light settings) on 4 vCPUs, summing to 38 s.", "r²SCAN single point, 15 runs (spin-polarised): from 6 s (10 atoms, 252 k-points, light settings) to 50 s (40 atoms, 60 k-points, light settings) on 16 vCPUs, summing to 4.5 min.", "r²SCAN relaxation, 7 runs (spin-polarised): from 16 s (10 atoms, 5×5×5 k-mesh, 9 steps) to 2.9 min (40 atoms, 45 k-points, 10 steps) on 16 vCPUs, summing to 9.4 min.", "r²SCAN single point with band energies, 4 runs (20 atoms, spin-polarised): from 12 s (45 k-points, bands at 13 k-points) to 3.0 min (192 k-points, bands at 148 k-points) on 16 vCPUs, summing to 4.2 min.", "r²SCAN+SOC single point with band energies, 2 runs (20 atoms, 45 k-points): 47 s (bands at 13 k-points) and 54 s (with a search for the band edges over many further k-points) on 16 vCPUs.", "Together these used 5.4 vCPU-hours."]}}